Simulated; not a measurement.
{"material": "amorphous Si₅₀C₃₆N₁₄ at 2.302 g/cm³", "nominal_atomic_percent": {"C": 36.0, "N": 14.0, "Si": 50.0}, "how_its_cells_were_made": "Learned potentials (NEPs) cooled 6 melts of about 100 atoms (starting temperature 3300 to 4000 K) at 29 to 560 K/ps, at the stated density. Of several coolings of each, the amorphous one of lowest energy was annealed by the learned potential PET-MAD. The amorphous ones were 6 from the NEP fitted to PBEsol. VASP, in r²SCAN+rVV10 without spin, then relaxed each glass's atoms at 0 K. Springs hindered gas molecules from forming while it was hot. The density is an input. So fast a quench leaves far more dangling bonds than a real film has, and the composition may really crystallise or unmix.", "cell": "Number 3 of 5. One cell's values scatter about the glass's.", "atoms_in_the_cell": {"C": 36, "N": 14, "Si": 50}, "structure": {"method": "A learned potential's quench, last relaxed in r²SCAN+rVV10 by our DFT code.", "cubic_cell_side_angstrom": 11.361, "positions_angstrom": {"C": [[9.78, 6.02, 6.61], [3.16, 1.81, 2.5], [8.04, 10.18, 10.22], [4.09, 6.4, 3.75], [10.32, 1.13, 9.38], [10.76, 3.63, 1.46], [7.91, 4.89, 1.17], [1.48, 1.24, 0.12], [6.71, 5.82, 3.69], [4.67, 4.2, 1.74], [9.44, 4.2, 10.14], [0.18, 4.03, 7.82], [10.95, 1.23, 2.58], [4.99, 3.36, 4.84], [1.02, 1.08, 5.27], [8.56, 3.27, 3.57], [10.04, 5.98, 3.18], [8.15, 6.73, 10.1], [7.94, 2.35, 4.35], [9.06, 2.93, 7.33], [6.24, 4.25, 10.24], [1.09, 10.53, 9.17], [1.17, 6.39, 4.99], [8.15, 0.03, 6.28], [10.26, 8.36, 9.79], [11.1, 3.7, 4.72], [8.32, 11.05, 2.72], [2.89, 2.53, 8.66], [4.34, 2.78, 8.08], [5.77, 1.39, 2.5], [3.54, 8.66, 7.33], [8.54, 1.6, 0.49], [8.68, 8.37, 1.23], [4.54, 1.84, 10.91], [0.4, 1.46, 6.68], [2.09, 2.86, 2.71]], "N": [[2.29, 3.89, 11.35], [7.11, 4.66, 6.16], [0.91, 7.29, 7.82], [3.49, 5.53, 6.59], [7.14, 1.57, 8.99], [3.37, 7.97, 6.3], [10.71, 6.46, 0.58], [2.48, 3.0, 5.94], [1.66, 5.6, 2.14], [10.55, 10.69, 0.42], [6.3, 8.67, 3.16], [5.99, 6.69, 1.01], [3.6, 9.26, 8.34], [10.6, 9.99, 7.4]], "Si": [[8.44, 8.37, 9.16], [6.77, 6.24, 5.5], [1.39, 2.88, 4.49], [9.53, 9.42, 11.16], [10.08, 6.39, 10.2], [3.71, 1.0, 7.79], [5.71, 2.66, 9.56], [8.23, 5.04, 2.97], [6.56, 10.31, 0.1], [3.97, 3.84, 6.41], [9.87, 7.23, 1.86], [9.09, 3.53, 0.44], [7.66, 6.79, 0.5], [7.4, 9.45, 2.18], [4.53, 1.69, 3.81], [5.12, 4.74, 3.52], [11.23, 0.19, 7.97], [10.83, 5.65, 4.89], [2.82, 0.5, 1.22], [2.92, 1.12, 5.6], [8.41, 0.79, 10.04], [10.63, 3.02, 6.42], [9.66, 0.41, 1.54], [11.33, 5.32, 1.74], [5.78, 7.16, 2.72], [1.51, 2.84, 7.51], [0.71, 2.33, 1.47], [2.75, 4.3, 1.53], [8.42, 4.7, 7.27], [2.75, 2.5, 10.55], [11.0, 0.45, 4.22], [2.0, 6.69, 6.56], [4.75, 2.35, 1.38], [4.46, 11.27, 11.01], [4.45, 6.64, 5.6], [6.02, 4.9, 0.6], [0.15, 8.91, 8.56], [7.78, 4.97, 9.53], [11.08, 5.9, 8.05], [6.69, 3.05, 5.6], [10.29, 2.97, 3.15], [0.19, 0.2, 10.58], [10.15, 3.03, 8.93], [7.67, 1.62, 7.26], [2.26, 6.24, 3.61], [8.54, 0.48, 4.51], [9.05, 9.88, 6.63], [7.16, 0.74, 1.59], [2.99, 10.69, 9.21], [8.56, 7.55, 6.58]]}}, "density": {"method": "It's an input.", "g_per_cm3": 2.3}, "pressure": {"method": "The static pressure at that density, in r²SCAN+rVV10 by our DFT code.", "known_error": "It was within 1.5 GPa of VASP's in 19 films. It depends on the quench, and isn't a prediction of a deposited film's stress.", "gpa": -6.4}, "thermal_conductivity": {"method": "Calculated by the harmonic theory of Allen and Feldman, in r²SCAN+rVV10 without spin, by our plane-wave PAW DFT code. That relaxed the cell's atoms again at its volume, to 0.003 eV/Å, and found its force constants by perturbation theory, at 500 eV and the k-point (¼, ¼, ¼). They were interpolated to 4×4×4 wavevectors. The long-ranged forces of the Born charges are left out in this cell, where the filled and empty levels at that k-point, which may be a defect's, lie within 0.5 eV, and the levels there are smeared by 0.05 eV. A mode's diffusivity sums its couplings to the others by the heat flux, and we gave that sum's delta function a Gaussian's standard deviation of 1.6 meV, which is four spacings of the lower half of the modes. The modes have Bose–Einstein statistics, and the structure is frozen at every temperature. Anharmonicity, the long free paths of sound waves, any electrons' heat and a film's interfaces are left out.", "known_error": "It failed its check, and can read far too low. For 17 films of silicon nitride, silicon and carbon at room temperature, it gave a median 0.7 of the measured value, and 0.4 to 1.0 for eight in ten. It told them apart no better than one constant does. Hydrogenated silicon came out at a third of the measured value, and a bulk diamond-like carbon at under a tenth. Three carbon films read 0.8 to 1.5 at room temperature, and 0.4 to 0.9 at 100 K.", "cautions": ["Some of these results are doubtful; see the notes after them."], "at_300_k_w_per_m_k": 0.882, "along_x_y_and_z_at_300_k_w_per_m_k": [0.888, 0.764, 0.993], "by_temperature_w_per_m_k": {"100 K": 0.38, "150 K": 0.581, "200 K": 0.721, "250 K": 0.816, "300 K": 0.882, "400 K": 0.961, "500 K": 1.01, "600 K": 1.03}, "notes_on_the_results": {"cautions": ["In this cell, halving or doubling the Gaussian changes the value at 100 K by 18%."]}}, "notes_on_the_results": {"remarks": ["At this density 1 of the 6 melts ended with a large hole, or with no network that runs through the cell in all three directions, and is left out.", "The cells that count have small voids, as 4% of their volume lies over 2.5 Å from any atom."]}, "run_times": ["r²SCAN+rVV10 relaxation, perturbation theory and Allen–Feldman sums in our DFT code (100 atoms): 508 s on 16 vCPUs (AMD EPYC)."]}